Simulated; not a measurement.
{"formula": "Sr4SbPO", "space_group": "I4mm", "property": "Pockels effect", "method": {"name": "r²SCAN perturbation theory for χ⁽²⁾, the Raman tensors and the Born charges, and r²SCAN+rVV10 finite displacements for the vibrations at Γ, in a clamped cell at 0 K and at low optical frequency", "program": "The DFT code, with our own scripts for combining those by Veithen, Gonze and Ghosez's formula", "known_error": "In our tests on three crystals whose gaps in r²SCAN are under 1.5 eV, CdSe's r was 0.9 times the measured one, GaAs's 1.4 times, and CuCl's had the wrong sign."}, "notes": ["r is in Voigt's notation, with x, y and z along a, b and c. Symmetry gives the entries that aren't listed, and all change sign in the inverted crystal.", "Each largest value is over all polarisations of the light and directions of the field. The field's sense, which isn't given, is the one that makes r positive, and its parts' signs follow that.", "A field E changes the refractive index n by −n³rE/2.", "The values leave out spin–orbit coupling.", "The remaining notes are on the crystal's structure and ground state.", "The gap in r²SCAN+rVV10 is typically 20 to 30% too narrow, by our tests.", "With spin–orbit coupling a gap in r²SCAN+rVV10 is usually too narrow, so it needn't be nearer the real one than the gap without."], "values": {"largest_r_pm_per_V": 1.7, "largest_n3r_pm_per_V": 30.3, "largest_n3r_over_the_permittivity_along_the_field_pm_per_V": 2.18, "of_the_largest_r": {"light_polarised": "at θ = 90° from z, at any φ", "field": "along c", "electrons_part_pm_per_V": 0.37, "ions_part_pm_per_V": 1.33, "clamped_permittivity_along_the_field": 13.9, "vibrations_that_give_most": [{"frequency_cm-1": 227, "part_pm_per_V": 0.55, "kinetic_energy": "90% on P"}, {"frequency_cm-1": 104, "part_pm_per_V": 0.32, "kinetic_energy": "88% on Sr"}, {"frequency_cm-1": 129, "part_pm_per_V": 0.28, "kinetic_energy": "69% on Sb and 30% on Sr"}]}, "r_pm_per_V": {"r13": 1.7, "r33": -1.21, "r51": 1.08}, "electrons_parts_pm_per_V": {"r13": 0.37, "r33": -0.54, "r51": 0.38}, "ions_parts_pm_per_V": {"r13": 1.33, "r33": -0.67, "r51": 0.7}, "refractive_indices_for_light_polarised": {"across c": 2.612, "along c": 2.547}}, "structure": {"cell": {"a": 4.847, "c": 16.954}, "sites": [["Sr", "2a", 0, 0, 0], ["Sr", "2a", 0, 0, 0.3536], ["Sr", "4b", 0, 0.5, 0.1599], ["Sb", "2a", 0, 0, 0.8045], ["P", "2a", 0, 0, 0.5336], ["O", "2a", 0, 0, 0.1452]], "relaxed_in": "r²SCAN+rVV10", "starting_structure": "a calculated one from the Open Quantum Materials Database"}, "ground_state": {"method": "r²SCAN+rVV10", "program": "dft", "energy_above_hull_meV_per_atom": 2, "magnetic_order": "none"}, "notes_on_the_results": {"notes": ["The electrons' response keeps r²SCAN's own gap, which is about 1.5 eV on its k-mesh, though a mesh can miss the band edges. The cell is clamped, as above its acoustic resonances, so the part that a piezoelectric strain adds is left out.", "The product n³r is largest for about the same light and field as r.", "The ratio of n³r to the clamped permittivity along the field is largest for about the same light and field as r."]}, "run_times": {"this_property": ["r²SCAN DFPT Raman tensors and χ⁽²⁾ with their ground state (7 atoms, 5×5×5 k-mesh, 13×13×13 k-mesh for the density and further k-points of its own for the field's response): 4.2 min on 16 vCPUs (AMD EPYC).", "r²SCAN+rVV10 finite-difference Γ-point phonons with their ground state (7 atoms, 72 k-points): 35 s on 16 vCPUs (AMD EPYC).", "r²SCAN DFPT permittivity and Born charges with their ground state (7 atoms, 72 k-points, 576-point k-mesh for the density and further k-points of its own for the field's response): 2.8 min on 4 vCPUs (AMD EPYC).", "Together these used 87 vCPU-minutes."]}}